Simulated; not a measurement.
{"formula": "La3Mg2Pd2Si4", "space_group": "Immm", "property": "orbital make-up of the electronic states", "method": {"name": "r²SCAN, with Löwdin's projections of the states", "program": "our DFT code", "known_error": "In our tests on 61 crystals, our DFT code and VASP agreed within 0.05 eV on a centre and 1 point on a share nine times in ten, but another choice of orbitals often changes a share by 10 to 60% of itself, and typically moves a centre by 0.1 eV, or by 0.3 for an early metal's d and 0.7 for a metal's p."}, "notes": ["Our DFT code projects the states on free atoms' orbitals, made orthogonal by Löwdin's method, and our own script averages over energy, so counts and shares are approximate.", "A shell's centre is the mean energy of the middle 80% of its filled states, over all its element's atoms, and its marks are the means around their 10% and 90% points. Its count includes its share of the bonds, so a formally empty shell has one too.", "Energies are from the Fermi level, and states are counted down to −12 eV, or −17 for La 5d and Si 3p. A shell may have gaps between its marks, so its centre is a mean and needn't be a level. Weight in a distant band can pull a mark far out, and the centre too.", "Densities of states are of both spins, and are converged to about 5%, except beside narrow peaks and in dips. Those at the Fermi level are averaged over about 0.1 eV, so beside a steep edge they take in its tail.", "The rest of the states lies in shells that aren't named, such as most elements' outer s, or in no orbital, as between the atoms. Most metals' empty p shells aren't projected on, so their neighbours' counts and shares take in part of that weight.", "The d shell of La is wide enough to take in part of the neighbours' states, so its weight in the filled states and at the Fermi level can be too high.", "The f shell of La is empty in the free atom, so its count is mixed in from other states, and its weight in the filled states and at the Fermi level depends much on the projection."], "values": {"filled_shells": {"La 5d": {"electrons_per_atom": 2.1, "centre_eV": -2.39, "lower_mark_eV": -6.7, "upper_mark_eV": -0.4}, "La 4f": {"electrons_per_atom": 0.2, "centre_eV": -1.64, "lower_mark_eV": -4.5, "upper_mark_eV": -0.3}, "Pd 4d": {"electrons_per_atom": 9.2, "centre_eV": -3.51, "lower_mark_eV": -4.6, "upper_mark_eV": -2.0}, "Si 3p": {"electrons_per_atom": 3.3, "centre_eV": -2.37, "lower_mark_eV": -4.7, "upper_mark_eV": -0.6}}, "states_at_the_fermi_level_per_eV_per_atom": 0.43, "mean_states_per_eV_per_atom_in_ranges_from_the_fermi_level": {"−1.5 to 0 eV": 0.57, "−0.3 to 0 eV": 0.44, "0 to 0.3 eV": 0.38, "0 to 1.5 eV": 0.47}, "shares_at_the_fermi_level_percent": {"La 5d": 44, "Si 3p": 31, "Pd 4d": 10, "La 4f": 4, "the rest": 11}, "states_at_the_fermi_level_per_eV_per_atom_of_its_element": {"La 5d": 0.7, "La 4f": 0.061, "Pd 4d": 0.23, "Si 3p": 0.37}}, "structure": {"cell": {"a": 4.304, "b": 4.309, "c": 26.188}, "sites": [["La", "2a", 0, 0, 0], ["La", "4j", 0.5, 0, 0.3611], ["Mg", "4i", 0, 0, 0.2497], ["Pd", "4j", 0.5, 0, 0.0909], ["Si", "4i", 0, 0, 0.4541], ["Si", "4j", 0.5, 0, 0.1848]], "relaxed_in": "r²SCAN", "starting_structure": "a calculated one from the Open Quantum Materials Database"}, "ground_state": {"method": "r²SCAN", "program": "our DFT code", "energy_above_hull_meV_per_atom": 18, "magnetic_order": "none"}, "notes_on_the_results": {"notes": ["Within 1.5 eV of the Fermi level the density of states, per eV and atom and averaged over about 0.1 eV, is highest (0.73) at +1.40 eV. Within 1.5 eV of the Fermi level it is lowest (0.31) at +1.00 eV."]}, "run_times": {"this_property": ["Our DFT code, r²SCAN single point with density of states (11 atoms, 9×9×9 k-mesh, 16×16×16 k-mesh for the density of states): 64 s on 16 vCPUs (AMD EPYC)."]}}